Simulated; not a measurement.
{"material": "amorphous La₀.₆Ca₀.₄O₁.₃ on Ge", "family": "amorphous insulators on silicon, germanium and other cubic channels", "design": {"channel": "Ge", "host": "La", "guest": "Ca", "share": 0.4, "nitrogen": 0}, "what": "one cell of amorphous La₀.₆Ca₀.₄O₁.₃", "formula": "Ca17La26O56", "method": "Quenched from the melt with the learned potential PET-MAD, which also gave the vibrations, and relaxed with its cell in r²SCAN (our DFT code). The gap with vibrations is from one snapshot, so its difference from the gap at rest is noisy. A gap is at Γ. It passes over one filled level for every 20 anions, and up to as many empty ones that are spread over fewer than ten atoms. The optical permittivity is from r²SCAN in VASP.", "check_against_measurements": {"summary": "This method failed its check, against internal photoemission from one group on 12 channels and photoemission from seven groups on silicon. Between channels, a change in the insulator's conduction edge over the channel's valence edge was 0.68 eV off (root mean square), where 0.5 was allowed and predicting no change gives 0.70. A change of insulator was 0.69 eV off for electrons, against 0.64, and 0.87 for holes, against 0.92. Without silica, both were about twice as far off as predicting no change. Against internal photoemission, the conduction edges of insulators other than silica lay 0.5 eV too low on silicon, on average, and 0.5 eV too high on germanium. Barriers for holes were 0.7 eV too high on average, and Al₂O₃'s and HfO₂'s on silicon 0.9 to 2.3 eV too high. Nine of the alloy channels weren't compared, SiGe among them. The channel's gap, which the barrier for electrons subtracts, is unchecked, as are the density, the permittivity and the bonds.", "properties": {}}, "caveats": ["By our own rule, a cell is partly crystallised if its cations' strongest Bragg peak is over half a perfect crystal's. Glassy ones have 0.15 to 0.4 of it, and some lie between.", "The hybrid's gaps of these glasses can miss those of real films by about 2 eV either way. Silica's is 9.9 eV against a measured 8.9 (Afanas'ev and Stesmans, 2000)."], "quench_ps": 13.8, "partly_crystallised": false, "density_g_cm3": 4.658, "optical_permittivity_zz": 3.61, "gap_ev": {"r2scan": 3.054, "hse06": 4.013, "dielectric_dependent_pbe0": 4.964, "dielectric_dependent_pbe0_with_vibrations": 4.752}, "cations": {"Ca": {"anions_around": 4.765, "median_bond_angstrom": 2.302}, "La": {"anions_around": 5.731, "median_bond_angstrom": 2.414}}, "largest_force_left_ev_angstrom": 0.054, "structure_from_learned_potential": {"lattice_angstrom": [[12.194, 0.0, 0.0], [0.0, 12.194, 0.0], [0.0, 0.0, 12.194]], "sites_fractional": [["La", 0.4045, 0.69, 0.9613], ["La", 0.77, 0.1585, 0.836], ["O", 0.1189, 0.3123, 0.9612], ["Ca", 0.5896, 0.9643, 0.8397], ["Ca", 0.9847, 0.0714, 0.5417], ["O", 0.0438, 0.5331, 0.8476], ["La", 0.7107, 0.6347, 0.9341], ["Ca", 0.8391, 0.9251, 0.0799], ["O", 0.5733, 0.7788, 0.8609], ["O", 0.0472, 0.9217, 0.4559], ["La", 0.1105, 0.9838, 0.2895], ["O", 0.6708, 0.9822, 0.2026], ["La", 0.708, 0.7473, 0.6658], ["Ca", 0.3606, 0.7996, 0.465], ["O", 0.695, 0.816, 0.4854], ["O", 0.6009, 0.4139, 0.5439], ["O", 0.2939, 0.1705, 0.6769], ["La", 0.5871, 0.1362, 0.0899], ["O", 0.3682, 0.2929, 0.4432], ["O", 0.0019, 0.6642, 0.0631], ["Ca", 0.1006, 0.598, 0.4211], ["La", 0.8021, 0.3473, 0.1279], ["La", 0.6328, 0.5931, 0.4526], ["O", 0.9279, 0.197, 0.1664], ["O", 0.2782, 0.6499, 0.3629], ["O", 0.7204, 0.025, 0.9695], ["O", 0.4275, 0.2579, 0.9814], ["O", 0.0636, 0.0055, 0.6947], ["Ca", 0.4285, 0.7942, 0.7187], ["O", 0.6378, 0.2514, 0.7493], ["La", 0.3993, 0.0722, 0.3711], ["O", 0.0709, 0.7753, 0.7895], ["Ca", 0.5788, 0.5885, 0.1735], ["O", 0.8157, 0.0398, 0.4672], ["Ca", 0.0308, 0.3591, 0.8065], ["La", 0.2504, 0.998, 0.749], ["La", 0.0738, 0.3024, 0.272], ["La", 0.6392, 0.9963, 0.5502], ["O", 0.9179, 0.9457, 0.2501], ["Ca", 0.563, 0.3147, 0.3859], ["O", 0.6995, 0.2688, 0.9839], ["O", 0.7406, 0.5195, 0.0935], ["La", 0.4799, 0.2148, 0.6449], ["La", 0.0584, 0.1357, 0.0179], ["Ca", 0.9477, 0.6454, 0.7104], ["La", 0.1942, 0.5772, 0.7381], ["O", 0.692, 0.6708, 0.2967], ["O", 0.1529, 0.4188, 0.4133], ["O", 0.1663, 0.1447, 0.1692], ["O", 0.2403, 0.649, 0.0495], ["O", 0.8217, 0.7319, 0.8155], ["O", 0.5204, 0.4891, 0.3203], ["O", 0.5182, 0.6832, 0.5863], ["O", 0.0877, 0.1727, 0.4228], ["O", 0.1774, 0.3855, 0.7049], ["O", 0.4757, 0.7598, 0.1537], ["La", 0.3275, 0.468, 0.3342], ["Ca", 0.3071, 0.2553, 0.1134], ["O", 0.9004, 0.8066, 0.6168], ["O", 0.9596, 0.6798, 0.3486], ["La", 0.8669, 0.6385, 0.1907], ["O", 0.7518, 0.7622, 0.0724], ["O", 0.5567, 0.1499, 0.4733], ["O", 0.7817, 0.5841, 0.5958], ["La", 0.8018, 0.0954, 0.2918], ["La", 0.3208, 0.9977, 0.0449], ["La", 0.1054, 0.504, 0.0484], ["O", 0.4965, 0.9975, 0.9972], ["O", 0.8819, 0.2812, 0.7408], ["La", 0.8813, 0.8312, 0.4256], ["O", 0.1836, 0.8891, 0.1282], ["O", 0.2251, 0.1022, 0.92], ["O", 0.0986, 0.6366, 0.5951], ["O", 0.2261, 0.4004, 0.1873], ["O", 0.7429, 0.9862, 0.7259], ["O", 0.4205, 0.1274, 0.1958], ["O", 0.4275, 0.3643, 0.7564], ["Ca", 0.6085, 0.8385, 0.308], ["La", 0.7467, 0.4042, 0.6627], ["O", 0.4899, 0.006, 0.6916], ["O", 0.9841, 0.961, 0.9655], ["La", 0.2024, 0.2849, 0.5443], ["O", 0.4984, 0.9249, 0.4239], ["Ca", 0.1014, 0.8255, 0.6046], ["O", 0.6828, 0.2502, 0.244], ["Ca", 0.2921, 0.7613, 0.2136], ["Ca", 0.4893, 0.5233, 0.6851], ["La", 0.9201, 0.9062, 0.7861], ["Ca", 0.2826, 0.274, 0.8402], ["O", 0.6504, 0.5068, 0.7858], ["O", 0.9695, 0.4455, 0.1807], ["O", 0.306, 0.864, 0.8989], ["O", 0.5296, 0.5535, 0.9961], ["Ca", 0.6007, 0.8633, 0.0607], ["O", 0.2851, 0.9176, 0.3377], ["O", 0.2845, 0.8494, 0.6232], ["La", 0.1093, 0.7919, 0.9778], ["La", 0.55, 0.3777, 0.9075], ["O", 0.3704, 0.6281, 0.7823]]}, "structure_after_r2scan": {"lattice_angstrom": [[12.341, 0.104, 0.203], [0.104, 12.139, 0.127], [0.203, 0.127, 12.352]], "sites_fractional": [["La", 0.4071, 0.6937, 0.9642], ["La", 0.7773, 0.1809, 0.8379], ["O", 0.9356, 0.2526, 0.9514], ["Ca", 0.6159, 0.9451, 0.8536], ["Ca", 0.9816, 0.0704, 0.5352], ["O", 0.0819, 0.5182, 0.8621], ["La", 0.708, 0.6363, 0.9376], ["Ca", 0.8355, 0.917, 0.0836], ["O", 0.5766, 0.7741, 0.9203], ["O", 0.0554, 0.9187, 0.4533], ["La", 0.12, 0.9982, 0.2898], ["O", 0.679, 0.9776, 0.2069], ["La", 0.7272, 0.7364, 0.651], ["Ca", 0.3551, 0.7976, 0.4588], ["O", 0.7125, 0.8302, 0.4804], ["O", 0.5775, 0.4127, 0.5433], ["O", 0.3179, 0.1549, 0.6696], ["La", 0.6007, 0.131, 0.0927], ["O", 0.36, 0.2973, 0.4549], ["O", 0.0017, 0.6754, 0.0648], ["Ca", 0.093, 0.5948, 0.4389], ["La", 0.8225, 0.3383, 0.1007], ["La", 0.6038, 0.5812, 0.441], ["O", 0.9423, 0.1985, 0.1914], ["O", 0.264, 0.6538, 0.3668], ["O", 0.7334, 0.0303, 0.9702], ["O", 0.4094, 0.248, 0.9745], ["O", 0.0485, 0.0159, 0.6895], ["Ca", 0.4233, 0.7953, 0.6968], ["O", 0.6273, 0.2688, 0.7451], ["La", 0.4045, 0.07, 0.3861], ["O", 0.0759, 0.8019, 0.7957], ["Ca", 0.5751, 0.5772, 0.168], ["O", 0.8221, 0.0431, 0.4659], ["Ca", 0.0142, 0.3479, 0.8127], ["La", 0.2214, 0.9964, 0.7478], ["La", 0.0783, 0.3079, 0.2723], ["La", 0.6554, 1.0, 0.5592], ["O", 0.9307, 0.9471, 0.2435], ["Ca", 0.559, 0.2932, 0.3427], ["O", 0.6802, 0.2747, 0.9811], ["O", 0.7464, 0.514, 0.0919], ["La", 0.4812, 0.262, 0.6153], ["La", 0.0429, 0.12, 0.0332], ["Ca", 0.9831, 0.6546, 0.7551], ["La", 0.2239, 0.5325, 0.7325], ["O", 0.6796, 0.6646, 0.2918], ["O", 0.1477, 0.4155, 0.4256], ["O", 0.1821, 0.1656, 0.1655], ["O", 0.2384, 0.669, 0.0601], ["O", 0.8246, 0.7315, 0.8164], ["O", 0.5079, 0.4713, 0.3046], ["O", 0.4778, 0.6734, 0.5556], ["O", 0.0942, 0.1671, 0.4187], ["O", 0.1683, 0.3472, 0.715], ["O", 0.4632, 0.7422, 0.1549], ["La", 0.3206, 0.4728, 0.3439], ["Ca", 0.3312, 0.2692, 0.137], ["O", 0.9114, 0.7975, 0.6173], ["O", 0.9588, 0.6698, 0.3483], ["La", 0.8598, 0.6307, 0.1935], ["O", 0.7533, 0.7568, 0.0798], ["O", 0.5585, 0.1517, 0.4757], ["O", 0.7499, 0.577, 0.5561], ["La", 0.8094, 0.0943, 0.2903], ["La", 0.3212, 0.0228, 0.0223], ["La", 0.1126, 0.528, 0.0595], ["O", 0.5019, 0.9955, 0.0086], ["O", 0.8768, 0.3069, 0.7173], ["La", 0.8963, 0.83, 0.4195], ["O", 0.1885, 0.9177, 0.1185], ["O", 0.1967, 0.1191, 0.9072], ["O", 0.1133, 0.6266, 0.6169], ["O", 0.2285, 0.4129, 0.1918], ["O", 0.7578, 0.021, 0.7296], ["O", 0.4574, 0.176, 0.2329], ["O", 0.4035, 0.3934, 0.7489], ["Ca", 0.6213, 0.8403, 0.3272], ["La", 0.7382, 0.41, 0.65], ["O", 0.5833, 0.8749, 0.6902], ["O", 0.9794, 0.9556, 0.9659], ["La", 0.1955, 0.2681, 0.5446], ["O", 0.4983, 0.9225, 0.4325], ["Ca", 0.1039, 0.8202, 0.6048], ["O", 0.7009, 0.2446, 0.2266], ["Ca", 0.2883, 0.7687, 0.2132], ["Ca", 0.4958, 0.5422, 0.6885], ["La", 0.9123, 0.9153, 0.7884], ["Ca", 0.2931, 0.257, 0.8237], ["O", 0.6535, 0.5235, 0.7794], ["O", 0.974, 0.4464, 0.1718], ["O", 0.3023, 0.8878, 0.8937], ["O", 0.5203, 0.5407, 0.9959], ["Ca", 0.5923, 0.8513, 0.0856], ["O", 0.2905, 0.9259, 0.3297], ["O", 0.2821, 0.8695, 0.6143], ["La", 0.1152, 0.8094, 0.9822], ["La", 0.5385, 0.3757, 0.9008], ["O", 0.37, 0.6381, 0.786]]}, "run_times": ["r²SCAN and HSE06 on the channel's crystal in our DFT code (8 atoms): 44 s on 16 vCPUs (Intel Xeon).", "melt, quench and vibrations of the glass with PET-MAD, 6 runs (99 atoms): 762 to 4,415 s each on 4 vCPUs (AMD EPYC, Intel Xeon).", "r²SCAN relaxation of the glass in our DFT code, 6 runs (99 atoms): 246 to 858 s each on 16 vCPUs (AMD EPYC, Intel Xeon).", "levels of the glass in our DFT code, once with HSE06 and twice with dielectric-dependent PBE0, 6 runs (99 atoms): 327 to 1,084 s each on 16 vCPUs (AMD EPYC, Intel Xeon).", "melt and quench of the insulator on the channel with PET-MAD, 10 runs (219 atoms): 725 to 1,985 s each on 16 vCPUs (AMD EPYC, Intel Xeon).", "r²SCAN relaxation of the stack in our DFT code, 10 runs (219 atoms): 311 to 862 s each on 16 vCPUs (AMD EPYC, Intel Xeon)."]}